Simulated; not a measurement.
{"formula": "Ca2Ag3Au", "space_group": "Cm", "property": "electric field gradients and quadrupole couplings", "method": {"name": "r²SCAN", "program": "dft", "known_error": "These runs use's own PAW data, which differ from the ground state's."}, "notes": ["The gradients are for atoms at rest. Vzz is the tensor's principal value of largest size. A coupling is the size of eQVzz/h, for the isotope's tabulated quadrupole moment Q (Stone, IAEA, INDC(NDS)-0833, 2021). A site's number counts its element's sites in the structure's order.", "Spin–orbit coupling is left out, which can move the gradients at and beside Au. In our tests it moved some heavy elements' by next to nothing, and Bi's in Bi₂Se₃ by over half."], "caution": "Some of these results are doubtful; see the notes after them.", "values": {"sites": {"Ca1": {"Vzz_1e21_V_per_m2": 0.49, "asymmetry": 0.25, "isotope": "43Ca", "quadrupole_coupling_size_MHz": 0.483, "highest_NQR_line_MHz": 0.103}, "Ca2": {"Vzz_1e21_V_per_m2": 0.5, "asymmetry": 0.45, "isotope": "43Ca", "quadrupole_coupling_size_MHz": 0.489, "highest_NQR_line_MHz": 0.103}, "Ag1": {"Vzz_1e21_V_per_m2": 6.6, "asymmetry": 0.68}, "Ag2": {"Vzz_1e21_V_per_m2": 6.03, "asymmetry": 0.08}, "Ag3": {"Vzz_1e21_V_per_m2": 4.58, "asymmetry": 0.42}, "Au": {"Vzz_1e21_V_per_m2": 16.0, "asymmetry": 0.41, "Vzz_axis": "at 87° to its shortest bond (to Ag)", "isotope": "197Au", "quadrupole_coupling_size_MHz": 212, "highest_NQR_line_MHz": 109}}}, "structure": {"cell": {"a": 10.769, "b": 4.649, "c": 7.194, "beta": 130.66}, "sites": [["Ca", "2a", 0, 0, 0], ["Ca", "2a", 0.0924, 0, 0.596], ["Ag", "2a", 0.3808, 0, 0.5847], ["Ag", "2a", 0.385, 0, 0.1902], ["Ag", "2a", 0.7072, 0, 0.3999], ["Au", "2a", 0.7056, 0, 0.9933]], "relaxed_in": "r²SCAN", "starting_structure": "a calculated one from the Open Quantum Materials Database"}, "ground_state": {"method": "r²SCAN", "program": "dft", "energy_above_hull_meV_per_atom": 21, "magnetic_order": "none"}, "notes_on_the_results": {"notes": ["By Löwdin's projections in the DFT code, Au's d orbitals hold 9.75 electrons, and dxy + dx²−y² − (dxz + dyz)/2 − dz² is −0.01, with z along the axis of Vzz. These counts move charge from anions to cations, so they compare only between sites with like neighbours, and to about 0.03 electron. A positive imbalance makes Vzz more positive, but uneven p orbitals, which aren't counted, often outweigh it.", "The gradient at Au is less sure than the known error says. Those of linear gold(I) were 11 to 38% too small, and those of square-planar gold(III) up to 1.9 mm/s off, most of all where the measured one is near zero.", "At Ca1, Ca2, Ag1, Ag2 and Ag3, a coarser mesh of k-points may change the gradient by up to a quarter, or by 0.04 × 10²¹ V/m² where it is small."]}, "run_times": {"this_property": ["r²SCAN single point with electric field gradients (6 atoms, 3,000 k-points): 82 s on 16 vCPUs (Intel Xeon).", "r²SCAN single point with electric field gradients on a coarser k-mesh as a check (6 atoms, 1,440 k-points): 3.0 min on 4 vCPUs (Intel Xeon).", "r²SCAN single point (6 atoms, 648 k-points): 42 s on 4 vCPUs (AMD EPYC).", "Together these used 36 vCPU-minutes."]}}